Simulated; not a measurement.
{"formula": "YOF", "space_group": "Pnma", "property": "phonon spectrum", "method": {"name": "harmonic phonons by finite displacements in r²SCAN", "program": "The DFT code for the forces and phonopy 4.13 for the interpolation, with our own scripts for the force constants and sums", "known_error": "In our tests of r²SCAN on insulators without moments, the highest optical frequency at Γ, without any longitudinal shift, was typically 1.3% from the measured one (91 crystals) and the entropy at 298 K 1.2% (62), with nine in ten within about 6 and 4%, but one soft polar mode was 30% too low."}, "notes": ["The force constants are from frozen waves at 9 distinct wavevectors, on a superlattice that is at least 13 Å across.", "The LO–TO splitting is from Born charges and ε∞ found by perturbation theory with r²SCAN.", "The optical frequencies at Γ are without the shift of the longitudinal modes.", "The sums over the modes are given whether or not the crystal survives to each temperature, and leave out anharmonicity and thermal expansion.", "An instability between the calculated wavevectors could be missed, as could a weak one to a uniform strain.", "The Debye temperature is that of a Debye spectrum with the same mean frequency, and can lie far from the usual one, which rests on the sound waves.", "The dispersion's lines are in the reciprocal axes of the conventional cell, and run from Γ up to the wave that doubles the primitive cell. A point with * is interpolated, which is least sure for the lowest branches, and can make a real mode imaginary. At ζ = 0 the longitudinal modes have their shift for that direction.", "Wavevectors q are in the reciprocal axes of the conventional cell.", "The remaining notes are on the crystal's structure and ground state.", "The gap in r²SCAN is typically 20 to 30% too narrow, by our tests."], "structure": {"cell": {"a": 7.617, "b": 3.798, "c": 5.41}, "sites": [["Y", "4c", 0.128, 0.25, 0.2118], ["O", "4c", 0.3605, 0.25, 0.4831], ["F", "4c", 0.3939, 0.25, 0.9834]], "relaxed_in": "r²SCAN", "starting_structure": "a calculated one from the Open Quantum Materials Database"}, "values": {"has_imaginary_modes": false, "highest_frequency_cm-1": 591, "optical_frequencies_at_gamma_cm-1": [117, 129, 138, 160, 163, 163, 177, 213, 215, 219, 227, 231, 240, 241, 248, 264, 297, 326, 354, 359, 366, 376, 380, 382, 430, 440, 441, 449, 449, 456, 507, 538, 556], "highest_longitudinal_frequency_at_gamma_cm-1": 591, "frequencies_at_zone_boundary_cm-1": {"q = (1/2, 0, 0)": [73, 73, 89, 89, 139, 139, 156, 156, 172, 172, 199, 199, 234, 234, 240, 240, 257, 257, 278, 278, 331, 331, 362, 362, 406, 406, 432, 432, 438, 438, 458, 458, 522, 522, 567, 567], "q = (0, 0, 1/2)": [97, 97, 101, 101, 127, 127, 140, 140, 199, 199, 229, 229, 234, 234, 244, 244, 292, 292, 326, 326, 344, 344, 369, 369, 382, 382, 392, 392, 434, 434, 446, 446, 520, 520, 560, 560], "q = (1/2, 0, 1/2)": [109, 109, 123, 123, 134, 134, 136, 136, 202, 202, 209, 209, 239, 239, 264, 264, 286, 286, 325, 325, 340, 340, 347, 347, 395, 395, 411, 411, 427, 427, 439, 439, 526, 526, 552, 552], "q = (0, 1/2, 1/2)": [123, 123, 129, 129, 169, 169, 177, 177, 197, 197, 218, 218, 234, 234, 252, 252, 303, 303, 310, 310, 340, 340, 353, 353, 390, 390, 394, 394, 413, 413, 442, 442, 514, 514, 545, 545], "q = (0, 1/2, 0)": [123, 123, 149, 149, 154, 154, 162, 162, 169, 169, 212, 212, 220, 220, 239, 239, 241, 241, 297, 297, 340, 340, 349, 349, 377, 377, 416, 416, 425, 425, 455, 455, 529, 529, 557, 557], "q = (1/2, 1/2, 0)": [142, 142, 142, 142, 164, 164, 164, 164, 204, 204, 204, 204, 234, 234, 234, 234, 265, 265, 265, 265, 315, 315, 315, 315, 406, 406, 406, 406, 441, 441, 441, 441, 548, 548, 548, 548], "q = (1/2, 1/2, 1/2)": [143, 143, 143, 143, 177, 177, 177, 177, 208, 208, 208, 208, 249, 249, 249, 249, 306, 306, 306, 306, 321, 321, 321, 321, 394, 394, 394, 394, 431, 431, 431, 431, 534, 534, 534, 534]}, "dispersion_cm-1": {"(ζ, 0, 0)": {"ζ = 0": [0, 0, 0, 117, 129, 138, 160, 163, 164, 177, 213, 215, 219, 227, 240, 241, 241, 264, 297, 306, 325, 354, 359, 376, 380, 382, 430, 440, 441, 449, 449, 456, 507, 536, 556, 579], "ζ = 1/4*": [36, 49, 73, 106, 116, 147, 161, 161, 165, 189, 191, 217, 220, 232, 239, 241, 248, 263, 286, 291, 340, 343, 344, 372, 394, 397, 431, 436, 439, 445, 451, 461, 510, 533, 559, 575], "ζ = 1/2": [73, 73, 89, 89, 139, 139, 156, 156, 172, 172, 199, 199, 234, 234, 240, 240, 257, 257, 278, 278, 331, 331, 362, 362, 406, 406, 432, 432, 438, 438, 458, 458, 522, 522, 567, 567]}, "(0, ζ, 0)": {"ζ = 0": [0, 0, 0, 117, 129, 138, 160, 163, 163, 177, 213, 215, 219, 227, 231, 241, 248, 264, 297, 312, 325, 354, 359, 366, 376, 380, 430, 440, 441, 449, 449, 456, 507, 538, 556, 591], "ζ = 1/4*": [74, 89, 124, 143, 146, 148, 166, 175, 182, 207, 214, 219, 219, 223, 238, 239, 241, 255, 261, 286, 315, 315, 326, 368, 405, 407, 416, 426, 430, 443, 443, 453, 526, 543, 561, 569], "ζ = 1/2": [123, 123, 149, 149, 154, 154, 162, 162, 169, 169, 212, 212, 220, 220, 239, 239, 241, 241, 297, 297, 340, 340, 349, 349, 377, 377, 416, 416, 425, 425, 455, 455, 529, 529, 557, 557]}, "(0, 0, ζ)": {"ζ = 0": [0, 0, 0, 117, 129, 138, 160, 163, 163, 177, 215, 216, 220, 227, 231, 240, 241, 248, 297, 325, 354, 359, 366, 376, 380, 382, 399, 430, 440, 441, 449, 449, 505, 538, 556, 581], "ζ = 1/4*": [49, 52, 106, 124, 126, 138, 150, 152, 155, 217, 219, 219, 223, 229, 233, 238, 268, 273, 283, 339, 348, 349, 374, 377, 386, 387, 388, 410, 434, 443, 445, 447, 507, 542, 545, 576], "ζ = 1/2": [97, 97, 101, 101, 127, 127, 140, 140, 199, 199, 229, 229, 234, 234, 244, 244, 292, 292, 326, 326, 344, 344, 369, 369, 382, 382, 392, 392, 434, 434, 446, 446, 520, 520, 560, 560]}}, "density_of_states": {"bin_width_cm-1": 40, "percent_of_modes": [0, 1, 4, 12, 8, 15, 9, 7, 8, 8, 11, 5, 1, 9, 2]}, "mean_frequency_cm-1": 302, "mean_frequency_by_element_cm-1": {"Y": 191, "O": 418, "F": 298}, "debye_temperature_of_the_mean_frequency_K": 580, "widest_gap_cm-1": 43, "branch_groups": [{"branches": 32, "range_cm-1": [0, 462], "kinetic_energy_percent": {"Y": 37, "F": 36, "O": 27}}, {"branches": 4, "range_cm-1": [505, 591], "kinetic_energy_percent": {"O": 84}}], "zero_point_energy_meV_per_atom": 56.2, "vibrational_free_energy_meV_per_atom": {"50 K": 56, "100 K": 55, "200 K": 46, "298 K": 28, "600 K": -63, "1000 K": -242}, "vibrational_entropy_J_per_K_mol_atoms": {"50 K": 0.8, "100 K": 4.3, "200 K": 13.2, "298 K": 20.7, "600 K": 36.4, "1000 K": 48.7}, "isochoric_heat_capacity_J_per_K_mol_atoms": {"50 K": 2.4, "100 K": 8.5, "200 K": 16.9, "298 K": 20.6, "600 K": 23.7, "1000 K": 24.5}, "isochoric_specific_heat_at_298_K_J_per_g_K": 0.498, "mean_on_site_force_constant_N_per_m": {"Y": 228, "O": 176, "F": 109}, "rms_displacement_along_one_axis_at_298_K_Å": {"Y": 0.063, "O": 0.073, "F": 0.085}, "rms_displacement_along_one_axis_at_0_K_Å": {"Y": 0.034, "O": 0.054, "F": 0.058}, "rms_displacement_by_axis_at_298_K_Å": {"Y": {"a": 0.063, "b": 0.062, "c": 0.063}, "O": {"a": 0.072, "b": 0.072, "c": 0.075}, "F": {"a": 0.087, "b": 0.083, "c": 0.084}}}, "ground_state": {"method": "r²SCAN", "program": "dft", "energy_above_hull_meV_per_atom": 13, "magnetic_order": "none"}, "notes_on_the_results": {"notes": ["The zone's boundary is listed only where a wave doubles the cell. The softest mode there has 71% of its kinetic energy on Y, 16% on F and 13% on O, and moves the atoms mostly along c.", "The remaining notes are on the crystal's structure and ground state.", "The crystal lies 13 meV per atom above another structure of this formula, a measured one (COD 2106385) in space group R-3m."]}, "run_times": {"this_property": ["r²SCAN single point, 13 runs (12 atoms, 128 k-points): 9 to 28 s each on 4 vCPUs (AMD EPYC), summing to 4.3 min.", "r²SCAN single point, 56 runs: from 9 s (24 atoms, 4×4×4 k-mesh) to 40 s (48 atoms, 32 k-points) on 16 vCPUs (AMD EPYC), summing to 17 min.", "r²SCAN DFPT permittivity and Born charges with their ground state (12 atoms, 60 k-points, further k-points of its own for the field's response): 7 s on 16 vCPUs (AMD EPYC).", "phonopy, phonon spectrum and thermal properties from given force constants (12 atoms): 2 s on 4 vCPUs (AMD EPYC).", "phonopy, phonon density of states from given force constants (12 atoms): 2 s on 4 vCPUs (AMD EPYC).", "phonopy, phonon dispersion from given force constants (12 atoms): 2 s on 4 vCPUs (AMD EPYC).", "Together these used 5.0 vCPU-hours."]}}